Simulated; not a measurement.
{"formula": "SrWO4", "space_group": "I4_1/a", "property": "the optical frequencies, with the atoms that move in each", "method": {"name": "lattice dynamics at Γ, starting from the crystal as relaxed in HSE06+D3", "program": "our DFT code", "run_in": "HSE06+D3", "as_run": ["Our DFT code calculated the vibrations at Γ by perturbation theory in HSE06+D3, for the relaxed crystal. The force constants come from a coarser k-mesh than usual, and are corrected by the change that r²SCAN shows between the two."], "in_general": "The harmonic frequencies at the zone centre of the primitive cell are calculated in the ground state's own method and magnetic order, for a metal or an insulator. They leave out the longitudinal shift, anharmonicity and the rest of the zone, so they can't show that a crystal is stable. Against 15 or more crystals' measurements, r²SCAN's and HSE06's highest frequency was typically 2 or 3% off, more if soft. Our DFT code gives the force constants, or VASP the forces on displaced atoms, from which our own scripts take them. The scripts impose the crystal's symmetry and the acoustic sum rule, and find the modes."}, "notes": ["Our DFT code calculated the vibrations at Γ by perturbation theory in HSE06+D3, for the relaxed crystal. The force constants come from a coarser k-mesh than usual, and are corrected by the change that r²SCAN shows between the two."], "values": {"lowest_optical_vibration_at_Γ_in_cm⁻¹": 75, "highest_vibration_at_Γ_without_the_longitudinal_shift_in_cm⁻¹": 964}, "structure": {"origin_choice": 2, "cell": {"a": 5.391, "c": 11.802}, "sites": [["Sr", "4a", 0, 0.25, 0.125], ["W", "4b", 0, 0.25, 0.625], ["O", "16f", 0.1426, 0.0153, 0.708]], "relaxed_in": "HSE06+D3", "starting_structure": "a calculated one from the Materials Project"}, "notes_on_the_results": {"notes": ["Optical vibrations at Γ in cm⁻¹, each with the element that has the largest share of its kinetic energy: 75 (79% W), 105 (×2, 67% W), 136 (×2, 80% O), 137 (×2, 81% Sr), 145 (70% Sr), 156 (×2, 54% Sr), 168 (93% Sr), 201 (100% O), 247 (100% O), 249 (×2, 93% O), 253 (90% O), 312 (×2, 90% O), 341 (99% O), 342 (100% O), 387 (97% O), 391 (×2, 95% O), 421 (98% O), 426 (100% O), 817 (90% O), 820 (×2, 88% O), 825 (×2, 88% O), 860 (87% O), 961 (100% O), 964 (100% O). In a polar crystal these are the transverse frequencies.", "Each element's frequency in cm⁻¹, if one of its atoms moved in every primitive cell, all in step, with the other atoms held, as a root mean square over sites and directions: Sr 142, W 310 and O 540. The root mean square of all the frequencies at Γ, with the three acoustic ones as zero, is 462 cm⁻¹."]}, "run_times": {"this_calculation": ["Our DFT code, HSE06+D3 DFPT Γ-point phonons with their ground state (12 atoms, 32 k-points): 3.3 min on 16 vCPUs (Intel Xeon).", "Our DFT code, r²SCAN DFPT Γ-point phonons with their ground state, 2 runs (12 atoms): 26 s (75 k-points) and 35 s (32 k-points) on 16 vCPUs (Intel Xeon).", "Together these used 69 vCPU-minutes."]}}